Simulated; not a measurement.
{"step": "Ni(dmap)* → Ni* + dmap*", "covered_by": "O*, 12 in the cell, or 10.4 a nm²", "abbreviations": {"dmap": "1-dimethylamino-2-propoxide, C5H12NO"}, "face": "NiSi(111)", "about": "Part of a network of reactions for the thermal atomic layer deposition of NiSi on itself. The slab was cut from the crystal at rev-vdW-DF2's lattice (a = 5.156, b = 3.364, c = 5.600 Å), and is 8.2 Å thick, with its lowest 57% of atoms held and Ni and Si outermost. In rev-vdW-DF2 it had the lowest surface energy, by only 1 to 3%, of 39 endings of 9 low-index faces that aren't polar, each in its smallest cell, at chemical potentials midway between those of the film's equilibria with its two neighbouring solids. In rev-vdW-DF2's tests of this slab with Cl, CO and an adatom, a finer k-mesh than the energies' moved an energy of adsorption by up to 0.01 eV (0.8%), a wider cell (where the site was the same) by 0.009 eV (0.7%), and more held layers by 0.03 eV (2.3%), where the percentages are of those energies' mean size.", "method": "Plane-wave PAW DFT in our DFT code. rev-vdW-DF2 made the structures and vibrations, from starts that learned potentials proposed, and r²SCAN+rVV10, optB88-vdW and RPBE are single points on those structures. optB88-vdW is close kin to rev-vdW-DF2, so their agreement shows little. RPBE has no dispersion, so it binds large fragments too weakly, to the slab and to each other. A star marks what is adsorbed. Energies are electronic, with no zero-point energy unless they say so. PET-MAD ran with D3 dispersion. The slab is Ni42Si48, with its lowest 51 atoms held, in a cell of 1.16 nm² by 27.5 Å, with a dipole correction. Its k-mesh is 2×2 shifted for structures and 3×3 shifted for energies, which are extrapolated from a Gaussian smearing of 0.2 eV. Each energy had a search for lower electronic states. rev-vdW-DF2's also tested for a magnet, and the other methods have spin only where it found one. In a bond or a structure the slab's atoms are marked (s) and the layer's (l), and z is from the slab's highest atom under the layer alone. Atoms count as bonded within 1.22 times the sum of their covalent radii plus 0.1 Å, and hollows of different stacking aren't told apart. Wavenumbers are with the slab held still, so by the reduced mass the stretch of a bond to one of its atoms is too low, by up to about half where that atom is much the lighter. The layer is held still too, so the stretch of a heavy atom's bond to one of its light atoms can be several times too low. The layer's copies are spectators, and whatever the equation names is added to them. Every structure has that same count, which stay whole on the slab but are arranged anew, and its energy is taken against the layer alone, as its own search arranged it, which needn't be the lowest way. What is added can squeeze the spectators into the rest of a small cell, which can cost more than on a wide face at this coverage. Only a metal atom that is added, bare or in a complex, may bond to spectators, and not if one of its ligands is their like. Any other bond to one counts as another species, and so as another step. Whether such a layer would form, or last at a process's temperature, isn't tested here. Each reactant and product is at its lowest found, in a cell of its own with the whole layer.", "the_layer_alone_in_rev-vdW-DF2": {"copies_by_their_bonds": {"O to 2 Si": 9, "O to 2 Ni and 1 Si": 1, "O to 1 Ni and 2 Si": 1, "O to 1 Ni and 1 Si": 1}, "it_rebuilds_the_face": "It moves atoms of the slab by up to about 1.8 Å."}, "search": "The learned potential PET-MAD began 64 scans, tried tops in 96 further arrangements of the spectators, and refined the lowest. A further search put DFT's top on the clean face among the spectators. DFT tried only the lowest few paths, and a lower one may exist. Moves between sites, of the spectators too, are taken to be faster than the step.", "known_errors": ["Against 15 barriers of small molecules on Ru, Rh, Ir and NiAl, derived from measurements (three are those of functionals that match molecular beams, one of them RPBE), the mean absolute error was 0.41 eV (46% of the mean size) in rev-vdW-DF2, 0.50 (55%) in r²SCAN+rVV10, 0.35 (39%) in optB88-vdW and 0.16 (18%) in RPBE. On average rev-vdW-DF2 put the 7 from the gas 0.56 eV (77%) too low, the 5 splittings on the surface 0.29 eV (31%) too low and the 3 recombinations 0.28 eV (22%) too high. In rev-vdW-DF2, 29 differences between them of over 0.2 eV (0.87 on average) were 58% off, and 86% had the right sign. So rev-vdW-DF2 missed our pass mark (0.2 eV and 25%, with differences under 50% off and 85% right in sign). RPBE met it. Trends between faces are barely tested. No measured case had a halogen, a precursor or a large ligand, or was on Mo or a silicide.", "In all 26 whole reactions that were checked against tabulated enthalpies (of metal halides, carbonyls and RuO₄), all four methods put the way from the gaseous precursor to the film too far uphill, by a mean 1.6 to 1.9 eV a molecule (47% to 57% of the mean size). Their spread doesn't show this error, and how it's shared among the steps is unknown.", "That check is of clean faces. Among spectators only two values were checked, water's binding among O on Ru and CO's barrier to burning among O on Rh (with 0.44 of a layer, against the measured 0.5), and the mean absolute error was 0.18 eV (20% of the mean size) in rev-vdW-DF2, 0.33 (37%) in r²SCAN+rVV10, 0.18 (21%) in optB88-vdW and 0.27 (30%) in RPBE. These are too few for a pass.", "A lower arrangement may exist. A fragment that is no step's reactant has seldom had such a start.", "Of 161 random states and tops on covered faces, a search twice as long from another seed found one lower by over 0.1 eV for 29 (18%), by 1.12 eV at most, and only a higher one for 25. It found one for 1 of the 2 that had none.", "In 14 random cases with no spin in the narrower cells, VASP's r²SCAN+rVV10 gave the saddles' heights over their two ends within 0.008 eV of this program's on average (1.0% of their mean size), and 0.04 eV at worst."], "outcome": "On the lowest proposed path DFT couldn't converge this step's saddle, so the barrier is only an estimate, which may be too high or too low. The top is no stationary point: DFT relaxed it with its reacting coordinates held where PET-MAD's path was highest, and with springs on any other bond within the adsorbate that was about to part. ", "reaction_energy_eV": {"covered": {"r²SCAN+rVV10": -0.84, "optB88-vdW": -0.53, "RPBE": -0.16, "signs": "agree"}, "clean": {"rev-vdW-DF2": 0.34, "r²SCAN+rVV10": 0.39, "optB88-vdW": 0.33, "RPBE": 0.44}}, "in_rev-vdW-DF2": {"apart": {"Ni(dmap)*": "Ni to 2 Ni and 3 Si; O to 1 Si", "Ni*": "Ni to 4 Ni and 4 Si", "dmap*": "O to 1 Si; N to 1 Si"}, "at_the_top": {"bonds_to_the_slab_Å": {"Ni1–Si(s)": [2.18, 2.23, 2.3], "Ni1–Ni(s)": [2.39, 2.56, 2.57], "O8–Si(s)": [1.63]}, "own_bonds_Å": {"C2–C6": 1.52, "C6–O8": 1.43, "C6–C9": 1.54, "C9–N12": 1.5, "N12–C13": 1.48, "N12–C17": 1.48}, "bader_charge_e": -0.92, "bader_charges_e": {"Ni1": -0.29, "C2": 0.04, "C6": 0.52, "O8": -1.37, "C9": 0.28, "N12": -0.94, "C13": 0.29, "C17": 0.28}, "work_function_eV": {"the_layer_alone": 5.82, "with_it": 4.64}, "wavenumbers_cm-1": "22 61 90 117 134 167 176 196 216 222 235 256 274 295 344 355 381 429 461 478 622 813 866 885 965 990 1006 1067 1085 1087 1118 1148 1163 1218 1253 1300 1318 1350 1365 1392 1410 1419 1434 1437 1444 1446 1458 1468 2868 2903 2907 2956 2959 3002 3009 3024 3030 3049 3068 3070", "to_the_nearest_spectators_Å": ["H7–O(l) 2.29", "H19–O(l) 2.39", "O8–O(l) 2.58"]}}, "doubts": ["Some of these results are doubtful; see the notes after them."], "notes_on_the_results": {"doubts": ["Ni(dmap)*, with the layer, moves an atom of the slab by about 1.94 Å, so it doesn't simply lie on the face as that was cut.", "Ni*, with the layer, moves an atom of the slab by about 2.2 Å, so it doesn't simply lie on the face as that was cut.", "Ni* has an atom of Ni sunk below the slab's outer ones. Sites under a face weren't sought, so another face's or fragment's may have been missed.", "dmap*, with the layer, moves an atom of the slab by about 2.2 Å, so it doesn't simply lie on the face as that was cut.", "The top, with the layer, moves an atom of the slab by about 1.85 Å, so it doesn't simply lie on the face as that was cut.", "The top is taken against the reactant's rearranged layer too."]}, "run_times": ["a search for a fragment's layers with the learned potential PET-MAD (111 atoms): 2,216 s on 16 vCPUs (AMD EPYC).", "anneals by molecular dynamics, and relaxations with a learned potential, and not DFT (102 atoms): 138 s on one shared H100.", "relaxations with a learned potential, and not DFT (102 atoms): 3 s on one shared H100.", "rev-vdW-DF2 relaxation of a slab in our DFT code, 5 runs (102 atoms): 75 to 210 s each on 16 vCPUs (AMD EPYC, Intel Xeon).", "rev-vdW-DF2 single point on a slab in our DFT code, with a search for lower electronic states, 6 runs (102 to 122 atoms): 38 to 846 s each on 16 vCPUs (AMD EPYC, Intel Xeon).", "a search for a fragment's poses with the learned potential PET-MAD (110 atoms): 758 s on 16 vCPUs (Intel Xeon).", "a search for a step's saddles with the learned potential PET-MAD, 3 runs (110 to 122 atoms): 1,467 to 7,149 s each on 16 vCPUs (AMD EPYC, Intel Xeon).", "a search for a fragment's poses among spectators with the learned potential PET-MAD (122 atoms): 1,150 s on 16 vCPUs (AMD EPYC).", "rev-vdW-DF2 search for a saddle and its ends in our DFT code, with the learned potential PET-MAD choosing the steps, 2 runs (122 atoms): 920 to 1,856 s each on 16 vCPUs (AMD EPYC, Intel Xeon).", "r²SCAN+rVV10 single point on a slab in our DFT code, with a search for lower electronic states, 3 runs (102 to 122 atoms): 157 to 603 s each on 16 vCPUs (AMD EPYC, Intel Xeon).", "optB88-vdW single point on a slab in our DFT code, with a search for lower electronic states, 3 runs (102 to 122 atoms): 60 to 209 s each on 16 vCPUs (AMD EPYC, Intel Xeon).", "RPBE single point on a slab in our DFT code, with a search for lower electronic states, 3 runs (102 to 122 atoms): 51 to 139 s each on 16 vCPUs (AMD EPYC, Intel Xeon).", "rev-vdW-DF2 force constants of an adsorbate by finite differences in our DFT code, 4 runs (122 atoms): 749 to 974 s each on 16 vCPUs (AMD EPYC, Intel Xeon)."]}